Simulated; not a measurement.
{"formula": "MgHfN2", "space_group": "I4_1/amd", "property": "electric field gradients and quadrupole couplings", "method": {"name": "r²SCAN", "program": "dft", "known_error": "In our tests on 74 crystals, 83 quadrupole couplings of various elements lay typically 10% from the measured ones, and within 25% four times in five, though small ones can be far off."}, "notes": ["The gradients are for atoms at rest. Vzz is the tensor's principal value of largest size. A coupling is the size of eQVzz/h, for the isotope's tabulated quadrupole moment Q (Stone, IAEA, INDC(NDS)-0833, 2021).", "Spin–orbit coupling is left out, which can move the gradients at and beside Hf. In our tests it moved some heavy elements' by next to nothing, and Bi's in Bi₂Se₃ by over half.", "The remaining notes are on the crystal's structure and ground state.", "The gap in r²SCAN is typically 20 to 30% too narrow, by our tests."], "caution": "Some of these results are doubtful; see the notes after them.", "structure": {"origin_choice": 2, "cell": {"a": 4.418, "c": 9.143}, "sites": [["Mg", "4a", 0, 0.75, 0.125], ["Hf", "4b", 0, 0.25, 0.375], ["N", "8e", 0, 0.25, 0.1353]], "relaxed_in": "r²SCAN", "starting_structure": "a calculated one from the Open Quantum Materials Database"}, "values": {"sites": {"Mg": {"Vzz_1e21_V_per_m2": 1.48, "asymmetry": 0.0, "isotope": "25Mg", "quadrupole_coupling_size_MHz": 7.12, "highest_NQR_line_MHz": 2.14}, "Hf": {"Vzz_1e21_V_per_m2": -6.47, "asymmetry": 0.0, "isotope": "177Hf", "quadrupole_coupling_size_MHz": 527, "highest_NQR_line_MHz": 113}, "N": {"Vzz_1e21_V_per_m2": 0.82, "asymmetry": 0.83, "Vzz_axis": "at right angles to c (towards a neighbouring Mg)", "isotope": "14N", "quadrupole_coupling_size_MHz": 0.404, "highest_NQR_line_MHz": 0.387}}}, "ground_state": {"method": "r²SCAN", "program": "dft", "energy_above_hull_meV_per_atom": 0, "magnetic_order": "none"}, "notes_on_the_results": {"notes": ["By Löwdin's projections, N's p orbital along the axis of Vzz holds 1.54 electrons, and the two across it 1.51 each on average. These counts move charge from anions to cations, so they compare only between sites with like neighbours, and to about 0.03 electron. So small an imbalance says little about the gradient.", "Where the asymmetry is near 1, Vzz's sign and axis say little."]}, "run_times": {"this_property": ["r²SCAN single point with electric field gradients (8 atoms, 400 k-points): 9 s on 4 vCPUs (Intel Xeon).", "r²SCAN single point (8 atoms, 400 k-points): 10 s on 4 vCPUs (Intel Xeon).", "Together these used 76 vCPU-seconds."]}}